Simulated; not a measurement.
{"formula": "Cs2PaTeI5", "space_group": "I4mm", "property": "spin–orbit splittings at the band edges", "method": {"name": "r²SCAN with spin–orbit coupling", "program": "dft", "known_error": "In our tests on 11 semiconductors with no atom heavier than tellurium, r²SCAN's split-off energies were typically 5% under the measured ones (in Carrier and Wei, arXiv:cond-mat/0403409), while its gaps are usually too narrow, and its spin splittings have had only one test against measurement (Sakano et al., arXiv:1205.3005)."}, "notes": ["The bands, and so the gap, were made self-consistent with spin–orbit coupling, with no atom moved.", "Coordinates of k are in the reciprocal axes of the conventional cell.", "The remaining notes are on the crystal's structure and ground state.", "Few compounds of Pa have been made, so a missing competing phase is likelier than usual.", "Where empty 5f levels set the gap, that in r²SCAN+rVV10 can be far narrower than a hybrid functional's, and we haven't tested it against measurement.", "With spin–orbit coupling a gap in r²SCAN+rVV10 is usually too narrow, so it needn't be nearer the real one than the gap without."], "caution": "Some of these results are doubtful; see the notes after them.", "values": {"r²SCAN_gap_without_the_coupling_eV": 1.14, "r²SCAN_gap_with_the_coupling_eV": 0.84, "valence_top_at": "Γ", "conduction_bottom_at": "near k = (0.42, 0.42, 0)", "valence_spin_splitting_meV": 0, "valence_spin_splitting_coefficient_α_eV_Å": 0.08, "conduction_spin_splitting_meV": 8, "conduction_spin_splitting_coefficient_α_eV_Å": "under 0.05"}, "structure": {"cell": {"a": 8.269, "c": 11.866}, "sites": [["Cs", "4b", 0, 0.5, 0], ["Pa", "2a", 0, 0, 0.2381], ["Te", "2a", 0, 0, 0.002], ["I", "2a", 0, 0, 0.4944], ["I", "8c", 0.2551, 0.2551, 0.251]], "relaxed_in": "r²SCAN+rVV10", "starting_structure": "a calculated one from the Alexandria database"}, "ground_state": {"method": "r²SCAN+rVV10", "program": "dft", "energy_above_hull_meV_per_atom": 48, "magnetic_order": "none"}, "notes_on_the_results": {"notes": ["r²SCAN's gap with the coupling, 0.84 eV, is well under HSE06's with spin–orbit coupling, 1.67, which can make the spin splittings many times too large.", "Without the coupling, neither edge is a threefold level that lies clear of the other bands, so no split-off energy is given.", "Spins at the valence edge: the band's two branches lie within 1 meV of each other. Near Γ they part by 2αk, with a linear coefficient α of 0.08 eV Å across [0 0 1] and next to nothing along it. The two branches carry next to no spin.", "Spins at the conduction edge: the band's two branches lie 7.8 meV apart. The edge lies 0.090 Å⁻¹ from the zone-boundary point k = (0.5, 0.5, 0), where time reversal makes them meet, and 1.9 meV lower than the band there. Near that point they have no splitting that is linear in k, or one with a coefficient under 0.05 eV Å. The fit gives about 0.044, which is too small to be resolved here."]}, "run_times": {"this_property": ["r²SCAN single point, 2 runs (9 atoms): 29 s (3×3×3 k-mesh) and 54 s (5×5×5 k-mesh) on 4 vCPUs (Intel Xeon).", "r²SCAN single point with band energies, 2 runs (9 atoms, 3×3×3 k-mesh): 24 s (bands at 3 k-points) and 67 s (bands at 37 k-points) on 4 vCPUs (Intel Xeon).", "r²SCAN+SOC single point with band energies (9 atoms, 3×3×3 k-mesh, with a search for the band edges over many further k-points): 98 s on 16 vCPUs (Intel Xeon).", "Together these used 38 vCPU-minutes."]}}